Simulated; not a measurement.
{"film": "amorphous In–Ga–Zn oxide (In:Ga:Zn = 1:1:4)", "defect": "an oxygen vacancy", "method": "Plane-wave PAW DFT in VASP 6.6.1, with the potentials In_d, Ga_d_GW, Zn, O and H, at 450 eV, in a periodic amorphous cell of about 72 metal atoms, made self-consistent at the one k-point (¼, ¼, ¼). Each run begins with a rough one in PBEsol, which in a charged cell gives a BRMIX warning, as it starts from neutral atoms. Every run is a single point at a structure that r²SCAN relaxed in our DFT code, in a cell that a learned potential had quenched. A defect's structure is a minimum from a search about one site. It needn't be the lowest there, nor its charge the stable one. The cell has one defect for about 100 O, and a uniform background cancels any charge. Its O are matched to the perfect film's by the least movement, which also names any vacant site, and a distance from the defect is from the nearest of that site and its H. r²SCAN and LAK are meta-GGAs, and HSE06 is a screened hybrid. A shift is a core electron's binding energy, as XPS sees it, less its element's mean in the perfect cell. An initial-state shift has no hole, and is that of the depth of r²SCAN's 1s level, for the metals too. A shift with the hole comes from the cost in total energy of taking an electron from one atom's O 1s, In 3d, Ga 2p or Zn 2p shell and out of the cell, while the valence electrons relax, without spin, and the atoms and the other core electrons are held. That cost less the 1s level's depth is set against its mean over eight O, or two atoms of that metal, drawn at random from the perfect cell, and the difference is added to the initial-state shift. A defect's cell is aligned with the perfect one on the levels of the half of the atoms that lie furthest from the defect. The atoms described are any hydroxyl's O, the nearest metal to any H on metal and, where electrons are trapped, the nearby metal or pair of metals whose spheres gain most s electrons in r²SCAN. Beside an H, those must also match the metals that hold the electrons in our DFT code. If that leaves no O or no metal, the most changed one is added, which is that within 4 Å whose 1s level the defect moves most, up or down. In, Ga and Zn count as bonded to O within 2.65, 2.35 and 2.5 Å, and to H within 2.45, 2.2 and 2.25, and H to O within 1.3.", "film's_making": "The film is modelled by 6 cubic, periodic and stoichiometric cells of 156 atoms, with no surface and no hydrogen of their own. A learned potential cooled each from a melt, at 10 K/ps from 1,900 to 700 K, at no pressure. 2 more of this film's cells were dropped for beginning to crystallise. r²SCAN relaxed the cells to zero pressure, though a cube keeps a shear stress of about 1 GPa, and aged them: it put a vacancy (neutral, and +2) or a proton at each O, or a hydride beside each metal atom, relaxed, undid that and relaxed again, and kept any form that was over 0.04 eV lower with no O–O or metal–metal bond. A wider search can still find lower ones. A sputtered or ALD film isn't made so, and its structure may differ.", "known_errors": "An initial-state shift can have the wrong sign beside a defect: in our first 450 or so defects, r²SCAN's hole added 0.4 to 1.0 eV at a hydroxyl, and took 0.3 to 1.0 eV from a metal with trapped electrons, 0.2 ± 0.1 from a hydride's metal and 0.1 ± 0.2 from an O beside a vacancy. Beside a charged defect that was alone, with no free carriers, the shifts would be roughly 0.2 eV higher for each positive charge and lower for each negative one, which can be 100% of them, and that isn't added. The few drawn atoms leave the zero of the shifts with a hole unsure by about 0.04 eV, or 8% of a shift of 0.5 eV. In five defects' cells, a cutoff of 600 eV or four k-points moved r²SCAN's shifts by at most 0.01 eV, or 2% of their mean size. Between gases, such shifts were within about 5% of those of PySCF with all electrons, though each metal had only two or three gases. No larger cell was tried, and no second code has repeated a film.", "lab_check": "Against hydroxyls' measured O 1s shifts in eight crystalline hydroxides and oxyhydroxides, r²SCAN's were 14% (0.16 eV) off on average, mostly too small, which passes our bar of 25%. LAK's and HSE06's were 12% off. In amorphous InGaZnO₄, ZnGa₂O₄ and ZnAl₂O₄, seven separations of O 1s from a metal's line, less the same in that metal's own oxide, were 92% (0.23 eV) off in r²SCAN, which misses that bar, though the sources themselves scatter by 0.1 to 0.3 eV. The shifts of metal–metal bonds in GaSe and InSe had the right sign and were 33% too small, but are too few for a test. No shift at a vacancy or a hydride was checked.", "series": "XPS shifts: oxygen vacancies in amorphous In–Ga–Zn oxide (In:Ga:Zn = 1:1:4)", "cell": {"name": "cell 2, site 146", "atoms_with_no_defect": "In12 Ga12 Zn48 O84", "side_Å": 12.43, "film's_density_g/cm³": 5.7}, "charge": "0", "metals_about_the_vacant_site_in_the_perfect_film": "InGaZn", "atoms_within_4_Å_of_the_defect_or_described_below,_by_their_numbers_in_this_cell,_xyz_in_Å": "the vacant site: 0.00 0.00 0.00; Ga 20: -0.12 0.65 1.23; In 5: 1.35 -1.05 -0.49; Zn 33: 0.35 1.81 -1.66; O 122: 1.15 0.22 -2.32; O 127: -2.02 0.34 1.78; O 130: -1.64 1.73 -1.42; O 128: 1.27 0.35 2.44; O 136: -0.74 2.47 1.31; O 123: 1.31 -2.32 1.39; O 117: 3.24 0.06 -0.32; O 141: 1.44 2.93 -0.40; O 115: 0.96 -2.69 -1.84; In 10: -2.79 1.99 0.56; O 109: -1.59 -3.03 0.64; In 9: -2.44 -1.69 1.90; Zn 24: 3.03 1.90 0.17; Zn 54: 0.94 -1.51 3.14; Zn 49: -0.80 -2.84 -2.40; In 11: -2.36 0.48 -2.98; Ga 16: 0.19 3.86 0.66; O 72: -1.03 -1.72 3.42", "about_this_form": ["The perfect film here is a lower form of the cell, to which the search for this defect led, though the drawn atoms are the first form's."], "atoms": [{"line": "O 1s of atom 128", "is": "the most changed O within 4 Å", "neighbours_(and_how_many_O_each_metal_has)": "Ga at 1.85 Å (4 O), Ga at 1.88 Å (3 O), Zn at 2.01 Å (5 O)", "from_the_defect_Å": 2.78, "in_the_perfect_film": "Ga at 1.82 Å (4 O), Ga at 1.87 Å (4 O), Zn at 2.02 Å (5 O)", "moved_from_there_Å": 0.06, "initial-state_shift_in_r²SCAN_eV": -0.3, "of_which_the_change_from_the_perfect_film_eV": -0.3, "shift_with_the_hole_eV": {"r²SCAN": -0.27, "LAK": -0.25, "HSE06": -0.28}}, {"line": "Ga 2p of atom 20", "is": "a metal with a share of the trapped electrons", "neighbours": "O at 1.88, 1.92 and 2.00 Å; nearest metal In at 2.82 Å", "from_the_defect_Å": 1.39, "in_the_perfect_film": "O at 1.81, 1.82, 1.87 and 1.92 Å; nearest metal In at 3.03 Å", "moved_from_there_Å": 0.43, "s_electrons_gained_in_r²SCAN": 0.11, "initial-state_shift_in_r²SCAN_eV": 0.24, "of_which_the_change_from_the_perfect_film_eV": 0.16, "shift_with_the_hole_eV": {"r²SCAN": -0.36, "LAK": -0.38, "HSE06": -0.39}}, {"line": "In 3d of atom 5", "is": "a metal with a share of the trapped electrons", "neighbours": "O at 2.17, 2.20, 2.23, 2.27 and 2.57 Å; nearest metal Ga at 2.82 Å", "from_the_defect_Å": 1.77, "in_the_perfect_film": "O at 2.08, 2.13, 2.17, 2.26, 2.28 and 2.29 Å; nearest metal Ga at 3.04 Å", "moved_from_there_Å": 0.3, "s_electrons_gained_in_r²SCAN": 0.08, "initial-state_shift_in_r²SCAN_eV": 0.19, "of_which_the_change_from_the_perfect_film_eV": 0.45, "shift_with_the_hole_eV": {"r²SCAN": -0.26, "LAK": -0.25, "HSE06": -0.32}}], "other_atoms_within_4_Å": {"columns": "the atom (and its neighbours), its distance from the defect in Å, its initial-state shift in r²SCAN, and the change in that from the perfect film, in eV", "rows": ["Zn 33 (4 O) 2.48 0.34 0.41", "O 122 (InGaZn) 2.60 -0.46 0.20", "O 127 (In2GaZn) 2.72 0.34 -0.14", "O 130 (In2Zn2) 2.77 0.45 0.08", "O 136 (InGa2) 2.89 0.12 -0.17", "O 123 (InGaZn2) 3.01 -0.17 -0.01", "O 117 (InZn3) 3.26 0.18 0.05", "O 141 (GaZn3) 3.29 0.89 0.05", "O 115 (InZn3) 3.40 -0.01 0.00", "In 10 (6 O) 3.47 -0.20 -0.10", "O 109 (InZn2) 3.48 -0.13 -0.02", "In 9 (4 O) 3.52 0.21 -0.12", "Zn 24 (4 O) 3.58 0.51 0.04", "Zn 54 (5 O) 3.61 -0.22 -0.05", "Zn 49 (3 O) 3.81 0.72 0.00", "In 11 (5 O) 3.83 0.37 0.01", "Ga 16 (4 O) 3.92 0.42 0.01", "O 72 (InZn3) 3.97 -0.03 -0.07"]}, "initial-state_shifts_in_r²SCAN_of_the_cell's_83_O": {"mean_change_from_the_perfect_film_of_the_11_within_4_Å_eV": -0.03, "greatest_eV": {"here": 1.15, "at_the_same_sites_in_the_perfect_film": 1.14}, "number_over_+0.8_eV": {"here": 4, "at_the_same_sites_in_the_perfect_film": 4}}, "mean_seconds_for_one_hole_on_16_vCPUs,_with_the_last_two_starting_from_r²SCAN's_orbitals": {"the start in PBEsol": 194, "r²SCAN": 311, "LAK": 351, "HSE06": 2101}, "run_times": ["r²SCAN ground state, with core levels and field gradients, in VASP, 2 runs (155 to 156 atoms): 504 to 556 s each on 16 vCPUs (AMD EPYC).", "single points with a core hole in r²SCAN, then LAK, then HSE06, in VASP, 3 runs (155 atoms): 2,205 to 3,389 s each on 16 vCPUs (AMD EPYC).", "LAK ground state, with core levels and field gradients, in VASP (155 atoms): 654 s on 16 vCPUs (Intel Xeon).", "HSE06 ground state, with core levels and field gradients, in VASP (155 atoms): 2,367 s on 16 vCPUs (Intel Xeon)."]}